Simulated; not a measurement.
{"formula": "Fe3O2F4", "space_group": "C2/m", "property": "band gap and magnetic moments under pressure", "method": {"name": "r²SCAN+U (U = 2.5 eV on Fe), from cells of slightly less and more volume with the shape and atoms relaxed, at 0 K", "program": "dft", "known_error": "In our tests of r²SCAN on nine mostly stiff crystals without moments, the gap's dE/d ln V was on average 1.0 eV from the measured one and its dE/dP 7 meV per GPa, though a soft crystal's error per GPa can be many times that, and those tests say nothing of a magnet's slopes."}, "notes": ["The remaining notes are on the crystal's structure and ground state.", "In our tests on five chlorides and bromides, the gap in r²SCAN with a U was up to 1.5 eV too narrow. We have tested no fluoride, whose gap may be several eV too narrow.", "r²SCAN+U can choose the wrong magnetic order, or give one to a crystal that really has none."], "caution": "Some of these results are doubtful; see the notes after them.", "values": {"gap_slope_with_pressure_meV_per_GPa": -5.8, "gap_slope_with_log_volume_eV": 0.81, "least_direct_gap_slope_with_log_volume_eV": 0.69, "log_moment_slope_with_log_volume": 0.12, "hydrostatic_bulk_modulus_GPa": 139}, "structure": {"cell": {"a": 6.453, "b": 6.912, "c": 9.169, "beta": 90.58}, "sites": [["Fe", "2a", 0, 0, 0], ["Fe", "2d", 0, 0.5, 0.5], ["Fe", "4i", 0.0143, 0, 0.6558], ["Fe", "4i", 0.4687, 0, 0.8337], ["O", "4i", 0.175, 0, 0.832], ["O", "4i", 0.2043, 0, 0.496], ["F", "4g", 0, 0.2898, 0], ["F", "4i", 0.2161, 0, 0.1671], ["F", "8j", 0.0038, 0.2966, 0.3405]], "relaxed_in": "r²SCAN+U (U = 2.5 eV on Fe)", "starting_structure": "a calculated one from the Materials Project"}, "ground_state": {"method": "r²SCAN+U", "program": "dft", "energy_above_hull_meV_per_atom": 40, "band_gap_eV": 0.83, "magnetic_order": "ferrimagnetic"}, "notes_on_the_results": {"notes": ["With 2% less and more volume (steps of 0.02 in ln V), and the shape and atoms relaxed, in the same magnetic order, the pressure changes by +2.93 and −2.64 GPa, which is a bulk modulus of 139 GPa. Each 1% of volume changes a by 0.30%, b by 0.42% and c by 0.28%, and the angles too.", "The r²SCAN+U gap changes by −15 meV when squeezed and by +17 meV when stretched, so dE/d ln V is 0.81 eV and dE/dP is −5.8 meV per GPa.", "The least direct gap changes by −13 meV when squeezed and by +15 meV when stretched, so its dE/d ln V is 0.69 eV and its dE/dP is −4.9 meV per GPa.", "The integral of the spin density's size, which is 1.45 μB per atom, changes by −0.24% when squeezed and by +0.24% when stretched, so d ln m/d ln V is 0.12. The net moment doesn't change.", "A slope of under 1 eV in the volume is within the method's error, so even its sign is unsure."]}, "run_times": {"this_property": ["r²SCAN+U relaxation in a fixed cell, 7 runs (18 atoms, 192 k-points, spin-polarised): from 39 s (2 steps) to 95 s (4 steps) on 16 vCPUs (Intel Xeon), summing to 7.5 min.", "r²SCAN+U single point with band energies, 3 runs (18 atoms, 192 k-points, bands at 51 k-points, spin-polarised): 32 to 43 s each on 16 vCPUs, summing to 1.8 min.", "Together these used 2.5 vCPU-hours."]}}